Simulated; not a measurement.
{"formula": "Ca3Cu4Ga2", "space_group": "C2/m", "property": "Bader charges", "method": {"name": "r²SCAN, with Bader's analysis of the density", "program": "our DFT code", "known_error": "In our tests on over 100 crystals, our DFT code's and VASP's mean charges of an element differed by 0.01 e in the median, and by about 0.3 e at most, in perchlorates, where our DFT code's match a calculation with all the electrons."}, "notes": ["Sites are numbered by element in the order of the structure's list, and are given only where an element's atoms differ by 0.05 e or more.", "A Bader charge is not an oxidation state: in a salt it's usually smaller, and in an alloy it also counts how the atoms share the space.", "Our own script averages the atoms' charges, and gives any maximum of the density on a bond between two like atoms of a non-metal or metalloid to those atoms.", "Electrons between the atoms, as in an electride, count as an atom's unless the density has a maximum there."], "caution": "The crystal's structure or ground state is in some doubt; see the notes after the results.", "values": {"mean_charges_e": {"Ca": 1.37, "Cu": -0.77, "Ga": -0.51}, "charges_of_unlike_sites_e": {"Ca1": 1.4, "Ca2": 1.35, "Cu1": -0.71, "Cu2": -0.83}, "mean_basin_volumes_Å3": {"Ca": 14.2, "Cu": 22.2, "Ga": 22.9}}, "structure": {"cell": {"a": 10.494, "b": 4.329, "c": 8.3, "beta": 109.94}, "sites": [["Ca", "2a", 0, 0, 0], ["Ca", "4i", 0.3663, 0, 0.3054], ["Cu", "4i", 0.0994, 0, 0.4288], ["Cu", "4i", 0.2708, 0, 0.9319], ["Ga", "4i", 0.3358, 0, 0.6687]], "relaxed_in": "r²SCAN", "starting_structure": "a calculated one from the Alexandria database"}, "ground_state": {"method": "r²SCAN", "program": "our DFT code", "energy_above_hull_meV_per_atom": 63, "magnetic_order": "none"}, "notes_on_the_results": {"notes": ["The remaining notes are on the crystal's structure and ground state.", "The crystal lies 63 meV per atom above another structure of this formula, one from OQMD in space group C2/m too but with its atoms arranged differently."]}, "run_times": {"this_property": ["Our DFT code, r²SCAN single point with Bader charges (9 atoms, 576 k-points): 26 s on 16 vCPUs (Intel Xeon)."]}}